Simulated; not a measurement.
{"material": "amorphous SiO₂/largely crystalline HfO₂ with an oxide layer of Ta, at 10.9×10¹⁴ cations/cm²", "family": "thinner and thicker dipole layers between amorphous silica and largely crystalline hafnia", "design": {"dopant": "Ta", "codopant": null, "share": 50, "cations": 12}, "added_cations_1e14_per_cm2": {"Ta": 10.88}, "method": "Learned potentials made this structure. NEP89 quenched the two films, and PET-MAD relaxed them, and then, with every mass set to 25 u, melted the middle of the stack at 5000 K, held it at 3200 K for 4.5 ps, cooled it to 1400 K in 9 ps and then to 100 K, and relaxed it. r²SCAN at 500 eV (PAW, Γ point, dipole correction) then relaxed it for up to 12 steps, towards 0.12 eV/Å. Atoms tagged 0 stayed where the potentials put them, and those tagged 2 moved as one body. The undoped stacks' and crystalline oxides' values were calculated beforehand in the DFT code, with the same PAW files. A threshold shift is the vacuum step of a blank, which is the same stack with a layer of HfO₂, less this stack's. The blank's layer has as many cations as this one. What HSE06 adds to the blank is taken from a blank with eight. No cell was tested for whether bonds still join the silica to the hafnia.", "check_against_measurements": "At this dose the method failed its check. With La, Al and Y, mean shifts from the blank were 0.37 V off, where predicting no shift gives 0.29, though the three came out in the measured order. From the stack with no layer, which wasn't the check's zero, they were 0.20 V off. The measured values were interpolated or scaled from other doses, and the other elements and quantities are unchecked at this one. Measured with Ta alone, in other stacks: about +0.1 V from a cap of unknown dose (Sato et al., VLSI Symposium 2008).", "limits": "There is no silicon channel, gate metal or fixed charge, and the layer was put at the interface by hand. The potentials have no explicit long-range electrostatics. PET-MAD's energies favour large dipoles more than r²SCAN's do, so it probably exaggerates differences between layers. The slab's free faces can set its gap. The melt's height is fixed by an assumed volume for each oxide, which the added thickness mostly repeats.", "note": "This is one small glass. Its step scatters from glass to glass by 0.6 to 1.2 V, depending on the layer, so only the mean of many is a prediction. A state's shares are as the DFT code divides it among the atoms, and another division would give other shares.", "zero_of_the_shifts": "The blank only adds HfO₂ to HfO₂, which should shift nothing, yet its vacuum step lies 0.41 ± 0.05 V from that of the stack with no layer, for an unknown cause. So the zero of these shifts is unsure by about that much, and those from the blank were mostly more negative than the measured ones. This layer's mean shift is negative from the blank and positive from the stack with no layer, so the calculation doesn't show which way it moves a threshold.", "threshold_shift_of_all_cells_V": {"mean": -0.365, "standard_error": 0.061, "cells": 128, "mean_from_the_stack_with_no_layer": 0.045}, "r2SCAN": {"vacuum_step_hafnia_less_silica_eV": -1.984, "slab_gap_eV": 3.851, "highest_filled_state_shares": {"Si": 0.0, "O": 0.94, "Hf": 0.05, "Ta": 0.0}, "lowest_empty_state_shares": {"Si": 0.01, "O": 0.34, "Hf": 0.04, "Ta": 0.62}, "threshold_shift_V": 0.4, "largest_force_left_eV_per_angstrom": 0.117, "dopants": {"Ta": {"effective_coordination_number": 4.86, "oxygen_bond_angstrom": 1.918, "share_of_its_oxygens_on_Si": 0.22, "share_of_its_oxygens_on_Hf": 0.44}}, "Si_O_Si_bridges": 43, "oxygens_on_one_Si": 10, "O_O_bonds": 0}, "structure_from_the_learned_potentials": {"cell_angstrom": [10.5, 10.5, 31.0], "elements": "Si Si O O O O O Si O O Si O O O Si O O O Si O O Si Si O O O O Si O O O O Si O Si O Si O Si O O O O O Si O Si Si Si O O Si Si O O O O O O Si O O O O O Si O Si Si O Si O O O O Hf O Hf Hf Hf O O O O O O Hf Hf Hf O O O Hf Hf Hf O O O O O Hf O O O O Hf Hf O O Hf O Hf O O O Hf Hf O O O Hf Hf O O Hf O Hf Hf O Hf O Hf O O O O O O O O O O O O Ta O O O O O O O O O O O O Ta O O O O O Ta O O O O O O O Ta O O Ta Ta O Ta O Ta Ta O Ta Ta Ta O", "tags": "000111010100000011001001000110110001111011011111100000000101101100010110222122122112112112122112112122221111222212121212121111222122111111112222111111111111111111111111111111111111111111", "positions_angstrom": [[7.484, 8.54, 6.03], [7.099, 0.85, 6.019], [1.597, 6.34, 5.688], [4.347, 3.296, 9.871], [1.535, 7.045, 15.844], [8.543, 0.291, 11.207], [4.735, 9.194, 8.697], [2.301, 10.406, 10.705], [6.748, 2.186, 5.152], [9.964, 2.706, 11.52], [2.865, 2.581, 6.155], [6.34, 3.605, 7.263], [8.898, 7.745, 6.077], [1.711, 3.65, 5.718], [1.023, 4.974, 6.329], [5.766, 0.5, 6.919], [6.065, 2.571, 13.727], [6.508, 4.749, 9.621], [5.43, 6.338, 5.794], [4.28, 2.982, 5.515], [6.747, 2.391, 10.83], [6.027, 9.98, 8.169], [9.657, 0.68, 7.849], [5.402, 4.418, 11.953], [5.428, 6.012, 7.409], [2.886, 7.628, 7.645], [1.308, 4.886, 7.932], [0.075, 4.057, 15.523], [0.975, 6.423, 10.372], [9.919, 5.189, 6.138], [6.735, 0.304, 9.324], [0.725, 0.313, 10.634], [6.574, 5.019, 8.046], [10.076, 2.051, 8.643], [5.82, 3.424, 5.722], [1.637, 3.068, 9.985], [7.028, 0.797, 10.813], [9.117, 1.652, 14.151], [0.343, 7.176, 11.67], [6.456, 7.503, 5.364], [5.948, 0.009, 11.741], [9.952, 4.5, 9.595], [7.07, 8.876, 7.578], [1.47, 7.262, 12.824], [5.753, 3.668, 10.574], [3.188, 1.002, 9.921], [0.007, 2.996, 9.96], [8.997, 1.673, 15.796], [9.816, 10.006, 10.518], [3.097, 2.569, 7.755], [2.08, 8.963, 5.559], [1.762, 10.338, 6.389], [2.645, 7.499, 6.04], [8.332, 1.097, 7.039], [2.472, 10.2, 7.833], [7.482, 9.965, 5.218], [10.321, 6.966, 8.088], [2.497, 8.92, 10.031], [4.007, 6.961, 5.351], [0.41, 5.712, 9.034], [2.899, 10.283, 12.16], [2.395, 1.121, 5.634], [9.484, 9.972, 8.927], [0.115, 3.738, 13.926], [0.201, 0.15, 6.718], [9.241, 6.435, 6.967], [7.943, 5.784, 7.658], [10.229, 2.343, 13.111], [3.154, 8.936, 8.567], [0.847, 1.199, 13.17], [3.035, 2.51, 9.369], [5.884, 4.93, 5.066], [5.485, 4.306, 23.917], [5.488, 7.806, 23.911], [8.013, 0.812, 24.112], [10.346, 7.828, 21.811], [8.01, 7.81, 24.109], [4.229, 0.806, 25.495], [5.212, 0.873, 21.867], [9.478, 4.308, 25.507], [2.759, 7.803, 24.102], [9.31, 9.758, 21.966], [1.33, 6.026, 22.255], [0.238, 0.819, 23.913], [6.565, 7.856, 20.23], [1.267, 4.249, 20.332], [4.23, 4.304, 25.5], [4.706, 0.802, 18.66], [7.972, 5.916, 16.412], [5.519, 2.558, 25.875], [3.187, 2.673, 12.945], [0.234, 4.306, 23.924], [9.479, 7.809, 25.496], [7.93, 6.292, 20.106], [10.487, 4.224, 21.876], [3.079, 2.552, 25.929], [1.387, 9.681, 22.161], [9.319, 2.641, 21.702], [0.27, 9.56, 25.858], [4.037, 2.61, 21.855], [1.647, 9.556, 24.39], [0.237, 7.805, 23.913], [2.763, 0.809, 24.104], [3.08, 9.554, 25.916], [6.524, 4.78, 20.073], [10.373, 0.997, 21.804], [5.377, 4.268, 21.77], [4.089, 5.973, 21.944], [8.329, 6.064, 25.928], [9.482, 0.81, 25.498], [5.49, 0.816, 23.915], [1.643, 2.556, 24.403], [1.965, 9.807, 18.895], [5.518, 9.557, 25.862], [3.83, 4.326, 20.07], [6.895, 6.058, 24.4], [2.538, 2.618, 20.445], [8.01, 4.309, 24.121], [9.402, 3.187, 16.222], [3.08, 6.059, 25.926], [5.229, 7.688, 21.817], [6.897, 9.56, 24.399], [1.386, 2.483, 22.252], [8.816, 7.572, 15.035], [7.735, 9.556, 20.598], [6.488, 2.538, 22.28], [4.228, 7.803, 25.49], [1.642, 6.053, 24.403], [8.332, 9.559, 25.927], [2.522, 6.006, 20.516], [0.269, 6.061, 25.874], [6.895, 2.56, 24.405], [8.981, 6.183, 18.258], [5.559, 2.582, 18.866], [6.637, 9.572, 22.308], [0.774, 1.221, 19.985], [4.855, 6.361, 18.558], [6.654, 6.098, 22.26], [9.086, 0.005, 19.325], [2.185, 1.378, 15.58], [8.331, 2.558, 25.934], [5.518, 6.057, 25.867], [0.271, 2.556, 25.877], [2.759, 4.305, 24.118], [2.618, 9.341, 20.67], [4.212, 8.154, 13.318], [4.39, 0.364, 14.14], [6.901, 8.062, 12.835], [10.038, 0.775, 16.753], [6.181, 0.363, 20.116], [7.444, 1.5, 16.191], [10.105, 8.571, 11.204], [10.481, 8.643, 17.74], [3.446, 5.499, 13.954], [2.086, 9.247, 14.538], [6.839, 7.5, 16.837], [1.276, 7.829, 20.496], [5.322, 4.389, 18.46], [1.639, 6.231, 18.528], [4.643, 1.217, 16.703], [10.038, 5.523, 16.009], [6.601, 10.137, 14.628], [6.684, 4.648, 17.187], [0.157, 10.454, 18.376], [1.498, 3.85, 16.228], [9.561, 6.376, 12.326], [3.552, 0.67, 20.409], [4.051, 7.552, 15.85], [9.343, 5.851, 21.486], [3.688, 7.808, 20.31], [3.807, 4.331, 17.374], [2.752, 7.307, 14.296], [4.42, 3.096, 15.313], [4.103, 9.484, 22.05], [3.009, 2.742, 16.626], [8.172, 6.86, 13.528], [2.872, 2.04, 18.413], [5.083, 7.729, 17.352], [9.03, 7.994, 20.288], [2.41, 0.432, 13.918], [5.819, 1.412, 15.141], [7.424, 5.44, 14.437], [4.392, 3.845, 13.49], [0.442, 6.846, 17.334], [5.578, 9.438, 13.225], [4.896, 9.383, 18.132]]}, "structure_after_r2SCAN": {"cell_angstrom": [10.5, 10.5, 31.0], "elements": "Si Si O O O O O Si O O Si O O O Si O O O Si O O Si Si O O O O Si O O O O Si O Si O Si O Si O O O O O Si O Si Si Si O O Si Si O O O O O O Si O O O O O Si O Si Si O Si O O O O Hf O Hf Hf Hf O O O O O O Hf Hf Hf O O O Hf Hf Hf O O O O O Hf O O O O Hf Hf O O Hf O Hf O O O Hf Hf O O O Hf Hf O O Hf O Hf Hf O Hf O Hf O O O O O O O O O O O O Ta O O O O O O O O O O O O Ta O O O O O Ta O O O O O O O Ta O O Ta Ta O Ta O Ta Ta O Ta Ta Ta O", "tags": "000111010100000011001001000110110001111011011111100000000101101100010110222122122112112112122112112122221111222212121212121111222122111111112222111111111111111111111111111111111111111111", "positions_angstrom": [[7.484, 8.54, 6.03], [7.099, 0.85, 6.019], [1.597, 6.34, 5.688], [4.356, 3.311, 9.874], [1.556, 7.124, 15.813], [8.565, 0.326, 11.194], [4.735, 9.194, 8.697], [2.316, 10.429, 10.7], [6.748, 2.186, 5.152], [9.971, 2.743, 11.503], [2.865, 2.581, 6.155], [6.34, 3.605, 7.263], [8.898, 7.745, 6.077], [1.711, 3.65, 5.718], [1.023, 4.974, 6.329], [5.766, 0.5, 6.919], [6.094, 2.657, 13.71], [6.517, 4.77, 9.617], [5.43, 6.338, 5.794], [4.28, 2.982, 5.515], [6.774, 2.424, 10.803], [6.027, 9.98, 8.169], [9.657, 0.68, 7.849], [5.431, 4.475, 11.928], [5.428, 6.012, 7.409], [2.886, 7.628, 7.645], [1.308, 4.886, 7.932], [0.069, 4.161, 15.502], [0.995, 6.44, 10.361], [9.919, 5.189, 6.138], [6.736, 0.296, 9.331], [0.739, 0.333, 10.641], [6.574, 5.019, 8.046], [10.076, 2.051, 8.643], [5.82, 3.424, 5.722], [1.646, 3.082, 9.976], [7.05, 0.831, 10.798], [9.118, 1.739, 14.126], [0.382, 7.208, 11.659], [6.456, 7.503, 5.364], [5.98, 0.094, 11.769], [9.958, 4.515, 9.589], [7.07, 8.876, 7.578], [1.525, 7.343, 12.793], [5.765, 3.689, 10.563], [3.204, 1.016, 9.912], [0.017, 3.012, 9.944], [8.995, 1.781, 15.766], [9.833, 10.026, 10.515], [3.097, 2.569, 7.755], [2.08, 8.963, 5.559], [1.762, 10.338, 6.389], [2.645, 7.499, 6.04], [8.332, 1.097, 7.039], [2.472, 10.2, 7.833], [7.482, 9.965, 5.218], [10.321, 6.966, 8.088], [2.504, 8.939, 10.037], [4.007, 6.961, 5.351], [0.417, 5.722, 9.03], [2.916, 10.338, 12.158], [2.395, 1.121, 5.634], [9.496, 9.975, 8.928], [0.111, 3.829, 13.906], [0.201, 0.15, 6.718], [9.241, 6.435, 6.967], [7.943, 5.784, 7.658], [10.239, 2.426, 13.097], [3.154, 8.936, 8.567], [0.872, 1.299, 13.177], [3.047, 2.523, 9.364], [5.884, 4.93, 5.066], [5.429, 4.497, 23.893], [5.432, 7.997, 23.887], [7.957, 1.004, 24.087], [10.319, 7.992, 21.784], [7.954, 8.002, 24.084], [4.173, 0.997, 25.47], [5.194, 1.068, 21.836], [9.422, 4.5, 25.482], [2.703, 7.994, 24.078], [9.283, 9.94, 21.938], [1.286, 6.212, 22.234], [0.182, 1.01, 23.889], [6.547, 8.035, 20.191], [1.249, 4.428, 20.315], [4.174, 4.495, 25.476], [4.703, 0.967, 18.652], [7.97, 6.057, 16.392], [5.463, 2.749, 25.85], [3.222, 2.769, 12.938], [0.178, 4.497, 23.899], [9.423, 8.0, 25.471], [7.921, 6.47, 20.056], [10.458, 4.391, 21.847], [3.023, 2.743, 25.905], [1.359, 9.872, 22.14], [9.301, 2.812, 21.643], [0.214, 9.752, 25.833], [4.001, 2.796, 21.829], [1.591, 9.748, 24.366], [0.18, 7.996, 23.889], [2.707, 1.0, 24.08], [3.024, 9.745, 25.891], [6.503, 4.973, 20.066], [10.354, 1.171, 21.769], [5.339, 4.456, 21.739], [4.053, 6.161, 21.928], [8.273, 6.255, 25.904], [9.426, 1.001, 25.474], [5.433, 1.007, 23.891], [1.587, 2.747, 24.379], [1.982, 9.984, 18.87], [5.462, 9.748, 25.838], [3.804, 4.517, 20.05], [6.839, 6.25, 24.376], [2.512, 2.794, 20.41], [7.954, 4.5, 24.096], [9.393, 3.294, 16.197], [3.024, 6.25, 25.902], [5.207, 7.876, 21.784], [6.841, 9.752, 24.374], [1.353, 2.667, 22.229], [8.858, 7.673, 15.017], [7.719, 9.729, 20.569], [6.45, 2.732, 22.256], [4.171, 7.995, 25.466], [1.586, 6.244, 24.378], [8.275, 9.751, 25.902], [2.502, 6.186, 20.5], [0.213, 6.252, 25.85], [6.839, 2.751, 24.381], [8.991, 6.347, 18.227], [5.512, 2.766, 18.908], [6.608, 9.749, 22.278], [0.778, 1.38, 19.966], [4.847, 6.528, 18.554], [6.61, 6.296, 22.246], [9.097, 0.142, 19.284], [2.244, 1.497, 15.55], [8.275, 2.75, 25.91], [5.462, 6.249, 25.842], [0.215, 2.747, 25.853], [2.703, 4.496, 24.093], [2.6, 9.526, 20.658], [4.245, 8.237, 13.323], [4.412, 0.454, 14.144], [6.952, 8.148, 12.836], [10.051, 0.895, 16.708], [6.181, 0.541, 20.092], [7.449, 1.598, 16.171], [10.109, 8.592, 11.211], [10.507, 8.783, 17.693], [3.482, 5.604, 13.952], [2.092, 9.333, 14.544], [6.85, 7.642, 16.822], [1.253, 8.014, 20.485], [5.307, 4.568, 18.441], [1.63, 6.392, 18.514], [4.658, 1.383, 16.705], [10.04, 5.624, 16.003], [6.601, 10.196, 14.672], [6.687, 4.792, 17.184], [0.165, 10.591, 18.336], [1.495, 3.95, 16.198], [9.631, 6.392, 12.344], [3.553, 0.85, 20.394], [4.068, 7.691, 15.854], [9.311, 6.008, 21.442], [3.668, 7.991, 20.288], [3.81, 4.491, 17.336], [2.781, 7.397, 14.281], [4.481, 3.236, 15.304], [4.074, 9.67, 22.033], [3.035, 2.883, 16.59], [8.231, 6.945, 13.508], [2.861, 2.209, 18.385], [5.096, 7.892, 17.346], [9.011, 8.159, 20.275], [2.432, 0.505, 13.907], [5.819, 1.51, 15.124], [7.437, 5.557, 14.431], [4.422, 3.943, 13.47], [0.448, 6.977, 17.298], [5.627, 9.504, 13.24], [4.908, 9.555, 18.11]]}, "run_times": ["melt and quench of 2 cells with the learned potential PET-MAD, 64 runs (186 atoms): 2,757 to 5,511 s each on 4 vCPUs (AMD EPYC, Intel Xeon).", "r²SCAN relaxation, 128 runs (186 atoms): 140 to 1,916 s each on 16 vCPUs (AMD EPYC, Intel Xeon).", "HSE06 single point, 4 runs (186 atoms): 699 to 1,373 s each on 16 vCPUs (AMD EPYC, Intel Xeon)."]}